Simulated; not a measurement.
{"formula": "CsPbI3", "space_group": "Pnma", "property": "relaxed structure and ground state", "method": {"name": "optB88-vdW", "program": "VASP 6.6.1", "in_general": "The crystal is relaxed with density functional theory in VASP, a plane-wave PAW code, using optB88-vdW, a nonlocal van der Waals functional, with spin. DFT starts from a learned potential's guess (PET-MAD or PET-OMat) where that lies near the starting structure, and from the starting structure too where the guess goes far. A few collinear magnetic orders are tried wherever a moment survives, and the relaxation keeps the starting symmetry unless such an order lowers it. All this is at 0 K, for perfectly ordered crystals, without zero-point energy, spin–orbit coupling or a Hubbard U. VASP gives the energies, forces and stresses, and our own optimiser moves the atoms and the cell, with the stress corrected for the finite cutoff.", "caveats": ["Spin–orbit coupling, which is left out, may narrow this gap. In our tests on 186 insulators with lead, pooled over methods from PBE and r²SCAN to hybrids and G₀W₀, it took 0.3 eV off the gap in the median, and up to 1.4.", "Two forms have this group. This is the yellow one, and the black perovskite is calculated apart."]}, "values": {"volume_Å3_per_atom": 45.0, "density_g_per_cm3": 5.32, "formation_energy_eV_per_atom": -1.099, "band_gap_eV": 2.44, "least_direct_gap_eV": 2.47, "magnetic_order": "none"}, "structure": {"cell": {"a": 10.48, "b": 4.823, "c": 17.808}, "sites": [["Cs", "4c", 0.0833, 0.25, 0.1717], ["Pb", "4c", 0.3388, 0.25, 0.9388], ["I", "4c", 0.1986, 0.25, 0.7847], ["I", "4c", 0.34, 0.25, 0.5029], ["I", "4c", 0.4662, 0.25, 0.1144]], "relaxed_in": "optB88-vdW", "starting_structure": "a measured one from the Crystallography Open Database", "before_relaxation": {"space_group": "Pnma", "cell": {"a": 10.45, "b": 4.796, "c": 17.76}, "sites": [["Cs", "4c", 0.0843, 0.25, 0.1709], ["Pb", "4c", 0.3397, 0.25, 0.938], ["I", "4c", 0.2009, 0.25, 0.7872], ["I", "4c", 0.3367, 0.25, 0.5016], ["I", "4c", 0.4681, 0.25, 0.1145]]}}, "measured": ["Measured at 295 K: a = 10.450 Å, b = 4.796 Å and c = 17.760 Å (Straus et al., Journal of the American Chemical Society, 2019; COD 4127358). The relaxed volume is 1.1% larger. In the measured cell, the relaxed fractional coordinates put every atom within 0.05 Å of its measured place."], "notes_on_the_results": {"notes": ["Relaxed CsPbI₃: space group Pnma, 20 atoms in the primitive cell, 45.00 Å³ per atom, 5.32 g/cm³", "Neighbours: Cs has 9 I at 3.88 to 4.14 Å. Pb has 6 I at 3.11 to 3.40 Å [PbI₆ octahedron, angles 84 to 95°]. I1 has 1 Pb at 3.11 Å and 4 Cs (2 at 3.88 and 2 at 3.89 Å). I2 has 2 Pb at 3.26 Å (95° apart) and 3 Cs (2 at 3.94 and 1 at 4.02 Å). I3 has 3 Pb (2 at 3.30 and 1 at 3.40 Å) and 2 Cs at 4.00 and 4.14 Å.", "Formation energy: −1.099 eV per atom, from bcc Cs (space group Im-3m), fcc Pb (space group Fm-3m) and solid I₂ (space group Cmce).", "Magnetism: no moments survive from a start with parallel spins.", "Band gap (optB88-vdW): 2.44 eV, indirect, from a point near k = (0, 0.16, 0) to the zone-boundary point k = (0.5, 0, 0.5). The least direct gap is 2.47 eV, at a point near k = (0.42, 0, 0). Spin–orbit coupling, which is left out, may narrow this gap. In our tests on 186 insulators with lead, pooled over methods from PBE and r²SCAN to hybrids and G₀W₀, it took 0.3 eV off the gap in the median, and up to 1.4. Here k is in the reciprocal axes of the conventional cell."]}, "run_times": {"this_calculation": ["VASP, optB88-vdW single point (20 atoms, 6 k-points, spin-polarised, light settings): 2.6 min on 32 vCPUs (Intel Xeon).", "The learned potential PET-OMat, finite-difference Hessian to precondition DFT's relaxation, 2 runs (20 atoms): 10 to 13 s each on 4 vCPUs (AMD EPYC).", "VASP, optB88-vdW relaxation, 2 runs (20 atoms): 5.6 min (30 k-points, 3 steps) and 6.1 min (6 k-points, 4 steps) on 32 vCPUs (AMD EPYC).", "VASP, optB88-vdW single point with band energies (20 atoms, 12 k-points, bands at 76 k-points): 6.5 min on 32 vCPUs (AMD EPYC).", "Together these used 11 vCPU-hours."]}}